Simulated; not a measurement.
{"series": "Core levels after a step on α-cristobalite SiO₂(101) with 4.9 single silanols per nm²: M(C₅H₅)(NMe₂)₃ binds at O–H and loses NMe₂ as HNMe₂", "what_changes": "the central atom M", "about": "These values are gathered from the members' own records, and the series may have further members that aren't given here. A pair of members is compared in the methods that have both. The methods disagree on it if two put it in opposite orders, each by more than any stated margin, and it's otherwise too close to tell if one is within that margin. Signs are counted likewise. A percentage is null where the mean size is within the margin. Agreement between methods doesn't show that they're right.", "quantities": [{"quantity": "N 1s binding energy from the clean face's vacuum level, in eV", "methods_and_checks": ["Plane-wave PAW DFT in VASP 6.6.1, as the difference of total energies with and without a core hole, corrected on a surface for the hole's periodic images. Each functional takes the same structure, which r²SCAN+rVV10 in our DFT code relaxed, mostly from a learned potential's proposal. Each element's binding energies are tied to one measured line, so the functionals' agreement on their size shows little, and it's their changes between members that test them. The runs have a frozen core, and on our test molecules r²SCAN's 2p shifts of Al, Si, P and S were on average 6 to 7% larger than all-electron PySCF's, by up to 0.6 eV, and some metals' were off by as large a share or more. A small shift whose initial- and final-state parts nearly cancel can be off by a larger one. A member with unlike atoms of an element gives the sort that its note names. Unless the quantity names an element, that atom can be of another element from one member to the next, as the one that binds comes first. Outside metals each face has its own zero, its vacuum level, so a change of binding energy between faces includes that of their potentials, and spectra wouldn't show it as it stands. Members can differ in their site and coverage, and their own records have the known errors."], "members": [{"member": "Hf", "note": "1s of N in C9H17HfN2, bonded to 2 C and Hf; its sort is unchecked against measurements", "r²SCAN": 403.52, "HSE06": 403.58, "PBEsol": 403.69}, {"member": "Zr", "note": "1s of N in C9H17N2Zr, bonded to 2 C and Zr; its sort is unchecked against measurements", "r²SCAN": 403.48, "HSE06": 403.51, "PBEsol": 403.64}], "agreement": {"margin": 0.1, "all methods": {"on_each_member's_sign": {"agree": 2, "disagree": 0}, "on_each_pair's_order": {"agree": 0, "disagree": 0, "too_close_to_tell": 1}}, "HSE06 against r²SCAN": {"on_each_member's_sign": {"agree": 2, "disagree": 0}, "on_each_pair's_order": {"agree": 0, "disagree": 0, "too_close_to_tell": 1}, "mean_difference": 0.045, "mean_absolute_difference_as_percent_of_the_mean_size": 0.0, "mean_absolute_difference_in_changes_between_members_as_percent_of_their_mean_size": null}, "PBEsol against r²SCAN": {"on_each_member's_sign": {"agree": 2, "disagree": 0}, "on_each_pair's_order": {"agree": 0, "disagree": 0, "too_close_to_tell": 1}, "mean_difference": 0.165, "mean_absolute_difference_as_percent_of_the_mean_size": 0.0, "mean_absolute_difference_in_changes_between_members_as_percent_of_their_mean_size": null}}}, {"quantity": "C 1s binding energy from the clean face's vacuum level, in eV", "methods_and_checks": ["Plane-wave PAW DFT in VASP 6.6.1, as the difference of total energies with and without a core hole, corrected on a surface for the hole's periodic images. Each functional takes the same structure, which r²SCAN+rVV10 in our DFT code relaxed, mostly from a learned potential's proposal. Each element's binding energies are tied to one measured line, so the functionals' agreement on their size shows little, and it's their changes between members that test them. The runs have a frozen core, and on our test molecules r²SCAN's 2p shifts of Al, Si, P and S were on average 6 to 7% larger than all-electron PySCF's, by up to 0.6 eV, and some metals' were off by as large a share or more. A small shift whose initial- and final-state parts nearly cancel can be off by a larger one. A member with unlike atoms of an element gives the sort that its note names. Unless the quantity names an element, that atom can be of another element from one member to the next, as the one that binds comes first. Outside metals each face has its own zero, its vacuum level, so a change of binding energy between faces includes that of their potentials, and spectra wouldn't show it as it stands. Members can differ in their site and coverage, and their own records have the known errors."], "members": [{"member": "Hf", "note": "1s of C in C9H17HfN2, bonded to 3 H and N; its sort is unchecked against measurements", "r²SCAN": 291.12, "HSE06": 291.14, "PBEsol": 291.08}, {"member": "Zr", "note": "1s of C in C9H17N2Zr, bonded to 3 H and N; its sort is unchecked against measurements", "r²SCAN": 291.19, "HSE06": 291.2, "PBEsol": 291.15}], "agreement": {"margin": 0.1, "all methods": {"on_each_member's_sign": {"agree": 2, "disagree": 0}, "on_each_pair's_order": {"agree": 0, "disagree": 0, "too_close_to_tell": 1}}, "HSE06 against r²SCAN": {"on_each_member's_sign": {"agree": 2, "disagree": 0}, "on_each_pair's_order": {"agree": 0, "disagree": 0, "too_close_to_tell": 1}, "mean_difference": 0.015, "mean_absolute_difference_as_percent_of_the_mean_size": 0.0, "mean_absolute_difference_in_changes_between_members_as_percent_of_their_mean_size": null}, "PBEsol against r²SCAN": {"on_each_member's_sign": {"agree": 2, "disagree": 0}, "on_each_pair's_order": {"agree": 0, "disagree": 0, "too_close_to_tell": 1}, "mean_difference": -0.04, "mean_absolute_difference_as_percent_of_the_mean_size": 0.0, "mean_absolute_difference_in_changes_between_members_as_percent_of_their_mean_size": null}}}, {"quantity": "shift from the substrate's own line, of a surface atom that the species has changed, in eV", "methods_and_checks": ["Plane-wave PAW DFT in VASP 6.6.1, as the difference of total energies with and without a core hole, corrected on a surface for the hole's periodic images. Each functional takes the same structure, which r²SCAN+rVV10 in our DFT code relaxed, mostly from a learned potential's proposal. Each element's binding energies are tied to one measured line, so the functionals' agreement on their size shows little, and it's their changes between members that test them. The runs have a frozen core, and on our test molecules r²SCAN's 2p shifts of Al, Si, P and S were on average 6 to 7% larger than all-electron PySCF's, by up to 0.6 eV, and some metals' were off by as large a share or more. A small shift whose initial- and final-state parts nearly cancel can be off by a larger one. A member with unlike atoms of an element gives the sort that its note names. Unless the quantity names an element, that atom can be of another element from one member to the next, as the one that binds comes first. Outside metals each face has its own zero, its vacuum level, so a change of binding energy between faces includes that of their potentials, and spectra wouldn't show it as it stands. Members can differ in their site and coverage, and their own records have the known errors."], "members": [{"member": "Hf", "note": "1s of surface O bonded to Si, and to Hf of the species; its sort is unchecked against measurements", "r²SCAN": -1.44, "HSE06": -1.46, "PBEsol": -1.38}, {"member": "Zr", "note": "1s of surface O bonded to Si, and to Zr of the species; its sort is unchecked against measurements", "r²SCAN": -1.58, "HSE06": -1.6, "PBEsol": -1.52}], "agreement": {"margin": 0.1, "all methods": {"on_each_member's_sign": {"agree": 2, "disagree": 0}, "on_each_pair's_order": {"agree": 1, "disagree": 0}}, "HSE06 against r²SCAN": {"on_each_member's_sign": {"agree": 2, "disagree": 0}, "on_each_pair's_order": {"agree": 1, "disagree": 0}, "mean_difference": -0.02, "mean_absolute_difference_as_percent_of_the_mean_size": 1.3, "mean_absolute_difference_in_changes_between_members_as_percent_of_their_mean_size": 0.0}, "PBEsol against r²SCAN": {"on_each_member's_sign": {"agree": 2, "disagree": 0}, "on_each_pair's_order": {"agree": 1, "disagree": 0}, "mean_difference": 0.06, "mean_absolute_difference_as_percent_of_the_mean_size": 4.0, "mean_absolute_difference_in_changes_between_members_as_percent_of_their_mean_size": 0.0}}}]}